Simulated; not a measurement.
{"what": "The least recoil energy that knocks H off a surface, as in sputtering and in the ion step of plasma atomic layer etching", "surface": "bare Si(100), with buckled dimers (p(2×2)), then modified (added HBr: 1 in the cell, or 0.8 per nm²)", "kick": "It's given to the H atom, along the outward normal.", "series": "Other records change the material, its ending, the modifier, its coverage, the kicked atoms or the angle.", "method": "Born–Oppenheimer molecular dynamics in plane-wave PAW DFT, with r²SCAN in VASP, a cutoff of 400 eV and no dipole correction. It has a shifted 2×2 mesh, Gaussian smearing of 0.08 eV, whose free energy it follows, and the PAW files Br, H and Si.", "search": "The kicked atoms are given one common velocity, and the rest start still, at 0 K. Velocity Verlet moves them on VASP's forces, with no thermostat and a time step that keeps each move under about 0.1 Å. As bonds stretch, the electrons are solved again from spin-polarised starts, and a lower state is taken. A trial near the threshold then goes back to about where that state became the lower. The energy that it still gains is added to the outward motion of the kicked atoms and their ligands. A trial ends once the leading atom has turned back, or has come clear, with whatever it carries, by 2.5 Å more than the covalent radii's sum and at least 4 Å, or by 0.8 Å less once it's over the whole slab and pulled by under 0.2 eV/Å. One that does neither in 1.6 ps or 700 steps, or that nears the slab's next image, counts as not leaving. One that is clear counts as leaving if it has energy to spare. That is its kinetic energy along the normal, less the binding that remains and the numerical drift of the total energy, of which a hot molecule, or one with atoms that weren't kicked, is charged only its rise's share. The binding comes from the slab and the fragment calculated apart, each neutral and as it stands. Kicks are tried until one that takes it off and one that doesn't lie within 6%. That assumes that a stronger kick never does less, which can fail where the atom runs into others or can take them with it. Where that seemed likely, a weaker kick was tried too.", "limits": "This is one site and one direction, and counts only the first flight. What leaves is taken to be neutral, and the electrons stay in their lowest state that was found. Their total spin is free to change, which a real flight may be too quick for, and would then cost more. There are no vibrations, which would spread the threshold, and no spin–orbit coupling, which would lower it for a heavy open-shell atom. It isn't the ion energy at which sputtering begins, since an ion passes on only part of its energy, and that has to be turned outwards.", "check_against_measurements": "Three thresholds in r²SCAN were checked against electron-beam damage. A threshold's largest part is the energy to free an atom, which was checked by 24 elements' cohesive energies, without zero-point or spin–orbit terms. In r²SCAN those are a mean of 0.36 eV (6%) off, and the differences between elements 0.51 eV (25%), of which 94% have the right sign. The three thresholds meet the marks that were set beforehand, but those differences miss theirs, of 20%, so a comparison between elemental solids is rough. Its bonds to other elements weren't checked.", "slab": "BrH₁₇Si₅₆, over 118 Å². The slab was cut from the bulk crystal, with 7 atomic layers and an H-capped back. The lowest 2 layers and their H are held. Of the surface before its modification: The p(2×2) buckling stands in for the real face's closely related c(4×2). The modified layer is the lowest, in r²SCAN+rVV10 in our DFT code, of those that learned potentials proposed after 4,109 trial structures. A plasma leaves a layer that is less ordered, and often thicker. Its lattice is r²SCAN+rVV10's, from our DFT code. Its free atoms were relaxed in r²SCAN in VASP, to a largest force of 0.04 eV/Å.", "threshold_in_r²SCAN": {"eV": 3.59, "between_eV": [3.495, 3.687], "found": "as the middle of those two kicks, to within 2.7%", "the_H_leaves_just_above_it_as": "H", "ratio_to_the_frozen_removal_energy": 1.03}, "the_kicked_atoms": {"about": "In r²SCAN, before the kick. Bonds are judged by distance, up to 1.25 times the covalent radii's sum, but none is counted between a compound's cations, and only one for an H on a non-metal. Bader's charges scatter by about 0.1 e between like atoms, and divide a bond between the host's own atoms unreliably.", "kicked_mass_Da": 1.0, "depth_of_the_H_under_the_highest_atom_Å": 0.63, "bonds_to_the_rest_Å": {"H–Si": [1.49]}, "Bader_charges_e": {"the_kicked_H": -0.6, "mean_of_the_atoms_that_hold_it": {"Si": 0.76}}, "the_slab's_gap_on_these_k_points_eV": 0.63}, "frozen_removal_energy": {"about": "The energy to take the kicked atoms far away with every atom frozen, theirs and the slab's, as single points on the r²SCAN structure. The slab and the free atoms are each neutral, and each the lowest that a few starting spins led to. The other methods start from r²SCAN's electronic states, and only rVV10 has long-range dispersion. Nothing relaxes, so it's more than a desorption energy.", "eV": {"r²SCAN": 3.48, "r²SCAN+rVV10": 3.5, "PBEsol": 3.47, "RPBE": 3.32, "HSE06": 3.48}, "the_methods": "agree that it costs energy", "spread_eV": 0.18, "spread_%_of_r²SCAN's": 5.1, "moments_in_r²SCAN_μB": {"free H": 1, "the slab that is left": 1.0}}, "trials_in_r²SCAN": [{"kick_eV": 3.495, "outcome": "the H turned back", "after_fs": 42, "steps_calculated": 41, "highest_rise_Å": 2.2, "gained_by_changes_of_spin_state_eV": 0.04, "drift_of_the_total_energy_%_of_the_kick": 0.1}, {"kick_eV": 3.687, "outcome": "H leaves", "after_fs": 19, "steps_calculated": 27, "highest_rise_Å": 2.29, "kinetic_energy_along_the_normal_eV": 0.19, "binding_that_remains_eV": 0.09, "spare_eV": 0.09, "gained_by_changes_of_spin_state_eV": 0.01, "drift_of_the_total_energy_%_of_the_kick": 0.1}, {"kick_eV": 5.179, "outcome": "H leaves", "after_fs": 10, "steps_calculated": 26, "highest_rise_Å": 2.31, "kinetic_energy_along_the_normal_eV": 1.72, "binding_that_remains_eV": 0.08, "spare_eV": 1.63, "gained_by_changes_of_spin_state_eV": 0.01, "drift_of_the_total_energy_%_of_the_kick": 0.1}], "the_slowest_flight_that_left": {"about": "In r²SCAN, after the kick of 3.687 eV. The rise, the kinetic energy and the pull are along the normal, for the centre of mass of the kicked atoms with any ligands that hung on them, less any that have broken away. Their moment is that within the PAW spheres, which hold only part of it.", "columns": ["fs", "rise_Å", "kinetic_energy_eV", "the_cell's_potential_energy_eV", "pull_back_eV_per_Å", "moment_μB"], "rows": [[2.14, 0.53, 2.58, 1.1, 2.94, 0.0], [4.96, 1.05, 1.16, 2.49, 2.41, 0.0], [9.22, 1.56, 0.5, 3.11, 0.78, 0.32], [15.28, 2.05, 0.25, 3.36, 0.31, 0.36]], "hardest_pull_eV_per_Å": 2.94, "at_a_rise_of_Å": 0.53, "as_H_comes_clear": {"angle_from_the_normal_deg": 27, "kinetic_energy_of_its_sideways_motion_eV": 0.05, "kinetic_energy_of_the_slab_eV": 0.03, "largest_move_of_an_atom_of_the_slab_Å": 0.07}}, "least_energy_of_a_particle_that_could_give_the_kick": {"about": "By the kinematics of one elastic head-on collision, from the r²SCAN threshold. They hold only for one direct hit from behind the atom, as by an electron that has crossed a thin foil, and aren't thresholds for a plasma's ions.", "an_ion_eV": {"He": 5.59, "Ne": 19.8, "Ar": 37.4, "Kr": 76.4, "Xe": 119.0}, "an_electron_keV": 1.65}, "tests_of_the_method": {"The frozen removal energy in r²SCAN on a Γ-centred 3×3 mesh": {"eV": 3.48, "difference_eV": 0.0, "difference_%": 0.0}}, "structure": {"about": "In Å, with atoms counted from 0.", "cell": [[10.872, 0.0, 0.0], [0.0, 10.872, 0.0], [0.0, 0.0, 25.0]], "symbols": ["Si", "Si", "Si", "Si", "Si", "Si", "Si", "Si", "Si", "Si", "Si", "Si", "Si", "Si", "Si", "Si", "H", "H", "H", "H", "H", "H", "H", "H", "H", "H", "H", "H", "H", "H", "H", "H", "Si", "Si", "Si", "Si", "Si", "Si", "Si", "Si", "Si", "Si", "Si", "Si", "Si", "Si", "Si", "Si", "Si", "Si", "Si", "Si", "Si", "Si", "Si", "Si", "Si", "Si", "Si", "Si", "Si", "Si", "Si", "Si", "Si", "Si", "Si", "Si", "Si", "Si", "Si", "Si", "H", "Br"], "positions": [[5.436, 5.436, 2.928], [8.154, 8.154, 2.928], [5.436, 0.0, 2.928], [8.154, 2.718, 2.928], [0.0, 5.436, 2.928], [2.718, 8.154, 2.928], [0.0, 0.0, 2.928], [2.718, 2.718, 2.928], [9.513, 6.795, 4.287], [1.359, 9.513, 4.287], [9.513, 1.359, 4.287], [1.359, 4.077, 4.287], [4.077, 6.795, 4.287], [6.795, 9.513, 4.287], [4.077, 1.359, 4.287], [6.795, 4.077, 4.287], [4.622, 4.638, 2.007], [6.25, 6.233, 2.007], [7.356, 7.339, 2.007], [8.951, 8.968, 2.007], [4.644, 10.056, 2.0], [6.227, 0.815, 2.0], [7.338, 1.927, 2.0], [8.969, 3.509, 2.0], [0.791, 6.251, 2.0], [10.08, 4.62, 2.0], [3.533, 8.945, 2.0], [1.903, 7.362, 2.0], [0.814, 0.798, 2.007], [10.057, 10.074, 2.007], [1.92, 1.904, 2.007], [3.515, 3.532, 2.007], [8.162, 5.428, 5.648], [0.042, 8.115, 5.645], [8.143, 0.009, 5.645], [10.828, 2.762, 5.638], [2.708, 5.446, 5.644], [5.39, 8.199, 5.642], [2.737, 10.853, 5.641], [5.474, 2.675, 5.645], [1.384, 6.781, 7.094], [4.063, 9.527, 7.107], [1.343, 1.376, 6.885], [4.09, 4.055, 6.913], [6.769, 6.82, 6.907], [9.534, 9.498, 6.915], [6.808, 1.334, 7.094], [9.495, 4.095, 7.096], [-0.002, 5.446, 8.494], [2.719, 8.149, 8.515], [0.033, -0.011, 8.218], [2.73, 2.686, 8.22], [5.436, 5.434, 8.238], [8.154, 8.153, 8.24], [5.441, 10.871, 8.516], [8.143, 2.72, 8.493], [4.233, 6.798, 9.778], [6.789, 9.356, 9.781], [4.045, 1.485, 9.749], [6.649, 4.073, 9.766], [9.518, 6.941, 9.769], [1.236, 9.547, 9.747], [9.615, 1.307, 9.719], [1.41, 3.974, 9.721], [3.48, 4.719, 10.496], [5.887, 7.699, 11.23], [2.258, 0.462, 10.898], [5.008, 3.118, 11.199], [7.46, 6.131, 10.502], [10.473, 8.585, 11.197], [8.869, 10.109, 10.498], [0.554, 2.162, 10.966], [0.178, 2.538, 12.356], [2.84, -0.124, 12.989]], "held_atoms": [0, 1, 2, 3, 4, 5, 6, 7, 8, 9, 10, 11, 12, 13, 14, 15, 16, 17, 18, 19, 20, 21, 22, 23, 24, 25, 26, 27, 28, 29, 30, 31], "kicked_atoms": [72], "direction_of_the_kick": [0, 0, 1], "moves_of_over_0.2_Å_by_the_end_of_the_trial_at_3.687_eV": {"H 72": [0.34, -0.34, 2.29]}}, "run_times": ["r²SCAN relaxation in VASP (74 atoms): 265 s on 32 vCPUs (AMD EPYC).", "single point in VASP (r²SCAN), 6 runs (73 to 74 atoms): 53 to 337 s each on 32 vCPUs (AMD EPYC, Intel Xeon).", "single points of a free atom or molecule in VASP, in several spin states (r²SCAN) (1 atoms): 19 s on 16 vCPUs (Intel Xeon).", "a leg of a r²SCAN trajectory in VASP, 3 runs (74 atoms): 1,547 to 2,425 s each on 32 vCPUs (AMD EPYC, Intel Xeon).", "single points in VASP (r²SCAN, r²SCAN+rVV10, PBEsol, RPBE), 2 runs (73 to 74 atoms): 118 to 175 s each on 32 vCPUs (AMD EPYC).", "single points of a free atom or molecule in VASP, in several spin states (r²SCAN, r²SCAN+rVV10, PBEsol, RPBE) (1 atoms): 44 s on 16 vCPUs (Intel Xeon).", "r²SCAN single point in VASP, with Bader's charges by critic2 (74 atoms): 90 s on 32 vCPUs (AMD EPYC).", "single points in VASP (r²SCAN, HSE06), 2 runs (73 to 74 atoms): 639 to 914 s each on 32 vCPUs (AMD EPYC).", "single points of a free atom or molecule in VASP, in several spin states (r²SCAN, HSE06) (1 atoms): 64 s on 16 vCPUs (AMD EPYC)."]}